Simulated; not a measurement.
{"formula": "In4Br3F", "space_group": "Pmn2_1", "property": "electric field gradients and quadrupole couplings", "method": {"name": "r²SCAN+rVV10", "program": "dft", "known_error": "In our tests on 74 crystals, 83 quadrupole couplings of various elements lay typically 10% from the measured ones, and within 25% four times in five, though small ones can be far off."}, "notes": ["The gradients are for atoms at rest. Vzz is the tensor's principal value of largest size. A coupling is the size of eQVzz/h, for the isotope's tabulated quadrupole moment Q (Stone, IAEA, INDC(NDS)-0833, 2021). A site's number counts its element's sites in the structure's order.", "Spin–orbit coupling is left out, which can move the gradients at and beside In. In our tests it moved some heavy elements' by next to nothing, and Bi's in Bi₂Se₃ by over half.", "The remaining notes are on the crystal's structure and ground state.", "The gap of a halide in r²SCAN+rVV10 is typically 25 to 35% too narrow, by our tests."], "caution": "Some of these results are doubtful; see the notes after them.", "structure": {"cell": {"a": 12.144, "b": 6.273, "c": 6.142}, "sites": [["In", "2a", 0, 0.2211, 0], ["In", "2a", 0, 0.6074, 0.3887], ["In", "4b", 0.1562, 0.7727, 0.9303], ["Br", "2a", 0, 0.0631, 0.5161], ["Br", "4b", 0.253, 0.3293, -0.0075], ["F", "2a", 0, 0.5728, 0.7595]], "relaxed_in": "r²SCAN+rVV10", "starting_structure": "a calculated one from the Alexandria database"}, "values": {"sites": {"In1": {"Vzz_1e21_V_per_m2": -3.19, "asymmetry": 0.43, "isotope": "115In", "quadrupole_coupling_size_MHz": 59.6, "highest_NQR_line_MHz": 9.79}, "In2": {"Vzz_1e21_V_per_m2": -9.79, "asymmetry": 0.05, "isotope": "115In", "quadrupole_coupling_size_MHz": 183, "highest_NQR_line_MHz": 30.4}, "In3": {"Vzz_1e21_V_per_m2": -6.73, "asymmetry": 0.38, "isotope": "115In", "quadrupole_coupling_size_MHz": 126, "highest_NQR_line_MHz": 20.7}, "Br1": {"Vzz_1e21_V_per_m2": -10.4, "asymmetry": 0.76, "Vzz_axis": "along a", "isotope": "79Br", "quadrupole_coupling_size_MHz": 77.6, "highest_NQR_line_MHz": 42.4}, "Br2": {"Vzz_1e21_V_per_m2": -7.48, "asymmetry": 0.93, "Vzz_axis": "at 63° to its shortest bond (to In)", "isotope": "79Br", "quadrupole_coupling_size_MHz": 55.9, "highest_NQR_line_MHz": 31.7}, "F": {"Vzz_1e21_V_per_m2": 3.39, "asymmetry": 0.44}}}, "ground_state": {"method": "r²SCAN+rVV10", "program": "dft", "energy_above_hull_meV_per_atom": 56, "magnetic_order": "none"}, "notes_on_the_results": {"notes": ["By Löwdin's projections, Br1's p orbital along the axis of Vzz holds 1.89 electrons, and the two across it 1.74 each on average; Br2's p orbital along the axis of Vzz holds 1.82 electrons, and the two across it 1.74 each on average. These counts move charge from anions to cations, so they compare only between sites with like neighbours, and to about 0.03 electron. In our tests an imbalance of under 0.2 electron followed the gradient poorly.", "Where the asymmetry is near 1, Vzz's sign and axis say little.", "The remaining notes are on the crystal's structure and ground state.", "The crystal's relaxation moved far from the starting structure."]}, "run_times": {"this_property": ["r²SCAN+rVV10 single point with electric field gradients (16 atoms, 90 k-points): 14 s on 16 vCPUs (Intel Xeon).", "r²SCAN+rVV10 single point (16 atoms, 90 k-points): 23 s on 16 vCPUs (Intel Xeon).", "Together these used 9.9 vCPU-minutes."]}}